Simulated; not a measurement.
{"formula": "Zr6MoBi2", "space_group": "P-62m", "property": "Bader charges", "method": {"name": "r²SCAN, with Bader's analysis of the density", "program": "our DFT code", "known_error": "In our tests on over 100 crystals, our DFT code's and VASP's mean charges of an element differed by 0.01 e in the median, and by about 0.3 e at most, in perchlorates, where our DFT code's match a calculation with all the electrons."}, "notes": ["Sites are numbered by element in the order of the structure's list, and are given only where an element's atoms differ by 0.05 e or more.", "A Bader charge is not an oxidation state: in a salt it's usually smaller, and in an alloy it also counts how the atoms share the space.", "Our own script averages the atoms' charges, and gives any maximum of the density on a bond between two like atoms of a non-metal or metalloid to those atoms.", "Electrons between the atoms, as in an electride, count as an atom's unless the density has a maximum there.", "The values leave out spin–orbit coupling."], "structure": {"cell": {"a": 7.971, "c": 3.738}, "sites": [["Zr", "3f", 0.3962, 0, 0], ["Zr", "3g", 0.7566, 0, 0.5], ["Mo", "1a", 0, 0, 0], ["Bi", "2d", "1/3", "2/3", 0.5]], "relaxed_in": "r²SCAN", "starting_structure": "a calculated one from the Alexandria database"}, "values": {"mean_charges_e": {"Zr": 0.94, "Mo": -2.28, "Bi": -1.68}, "charges_of_unlike_sites_e": {"Zr1": 1.0, "Zr2": 0.88}, "mean_basin_volumes_Å3": {"Zr": 18.7, "Mo": 28.2, "Bi": 32.7}}, "ground_state": {"method": "r²SCAN", "program": "our DFT code", "energy_above_hull_meV_per_atom": 14, "magnetic_order": "none"}, "run_times": {"this_property": ["Our DFT code, r²SCAN single point with Bader charges (9 atoms, 637 k-points): 51 s on 4 vCPUs (AMD EPYC)."]}}